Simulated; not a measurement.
{"formula": "Sr2ScCrAsO3", "space_group": "P4/nmm", "property": "magnetic ground state among collinear orders", "method": {"name": "r²SCAN", "program": "dft", "known_error": "On oxides and halides that come out as metals without a U in our tests, it told rightly whether a magnet has a net moment or is an antiferromagnet in 25 of 44, and gave moments to 32 of 38 that have no magnetic order."}, "notes": ["The moments are spins alone, and a site's is that within a sphere whose radius is about 0.4 of its atom's shortest bond.", "Without a U, r²SCAN can turn an insulating oxide or halide with moments into a metal.", "r²SCAN can give a metal moments that are too large, or that the real one lacks, and can choose the wrong order."], "caution": "Some of these results are doubtful; see the notes after them.", "values": {"magnetic_order": "antiferromagnetic", "kind_of_order_is_decided_in_this_method": true, "net_moment_μB_per_formula_unit": 0.0, "site_moments_μB": {"Cr": [3.11, -3.11]}, "list_of_orders": [{"order": "spins opposed in all of the Cr–Cr pairs at 2.89 Å, none at 4.09 Å and all at 15.90 Å", "energy_meV_per_magnetic_atom": -148}, {"order": "the ground state's order (spins opposed in all of the Cr–Cr pairs at 2.89 Å, none at 4.09 Å and none at 15.90 Å)", "energy_meV_per_magnetic_atom": -148}, {"order": "spins opposed in half of the Cr–Cr pairs at 2.89 Å, half at 4.09 Å and all at 15.90 Å", "energy_meV_per_magnetic_atom": -76}, {"order": "spins opposed in half of the Cr–Cr pairs at 2.89 Å, half at 4.09 Å and none at 15.90 Å", "energy_meV_per_magnetic_atom": -76}, {"order": "parallel spins", "energy_meV_per_magnetic_atom": 0}]}, "structure": {"origin_choice": 2, "cell": {"a": 4.063, "c": 16.153}, "sites": [["Sr", "2c", 0.25, 0.25, 0.1967], ["Sr", "2c", 0.25, 0.25, 0.4162], ["Sc", "2c", 0.25, 0.25, 0.6873], ["Cr", "2a", 0.75, 0.25, 0], ["As", "2c", 0.25, 0.25, 0.9049], ["O", "2c", 0.25, 0.25, 0.565], ["O", "4f", 0.75, 0.25, 0.2927]], "relaxed_in": "r²SCAN", "starting_structure": "a calculated one from the Open Quantum Materials Database"}, "ground_state": {"method": "r²SCAN", "program": "dft", "energy_above_hull_meV_per_atom": 0}, "notes_on_the_results": {"notes": ["By their coarse meshes of k-points, the list's energies can be several meV off.", "Spins are opposed in all of the Cr–Cr pairs at 2.87 Å and in none at 4.06 Å. The spins form alternating (100) layers, 2.0 Å apart.", "This is the lowest state found from ten collinear starts. The list's distances and energies, per Cr, are from rougher runs with fewer k-points, on the structure relaxed from parallel spins. With the two compared states relaxed and with the full k-points, this state lies 198 meV per Cr below parallel spins. The list leaves out further states, from −31 up."]}}